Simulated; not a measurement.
{"formula": "C8H10Cl3PTi", "space_group": "P-1", "property": "electric field gradients and quadrupole couplings", "method": {"name": "r²SCAN+rVV10", "program": "dft", "known_error": "In our tests on 74 crystals, 83 quadrupole couplings of various elements lay typically 10% from the measured ones, and within 25% four times in five, though small ones can be far off."}, "notes": ["The gradients are for atoms at rest. Vzz is the tensor's principal value of largest size. A coupling is the size of eQVzz/h, for the isotope's tabulated quadrupole moment Q (Stone, IAEA, INDC(NDS)-0833, 2021). A site's number counts its element's sites in the structure's order.", "Our tests had no ²H. Where water or a CH₃, NH₃ or NH₄ group turns, a measured coupling is an average, and can be far smaller.", "The remaining notes are on the crystal's structure and ground state.", "In a crystal of molecules, the gap in r²SCAN+rVV10 was typically 35 to 45% narrower than by G₀W₀ in our tests."], "caution": "Some of these results are doubtful; see the notes after them.", "values": {"sites": {"Ti": {"Vzz_1e21_V_per_m2": 1.32, "asymmetry": 0.69, "isotope": "49Ti", "quadrupole_coupling_size_MHz": 7.91, "highest_NQR_line_MHz": 1.61}, "C1": {"Vzz_1e21_V_per_m2": 3.16, "asymmetry": 0.08}, "C2": {"Vzz_1e21_V_per_m2": 3.03, "asymmetry": 0.19}, "C3": {"Vzz_1e21_V_per_m2": -0.67, "asymmetry": 0.96}, "C4": {"Vzz_1e21_V_per_m2": 0.98, "asymmetry": 0.42}, "C5": {"Vzz_1e21_V_per_m2": -0.63, "asymmetry": 0.88}, "C6": {"Vzz_1e21_V_per_m2": 2.75, "asymmetry": 0.34}, "C7": {"Vzz_1e21_V_per_m2": 3.16, "asymmetry": 0.19}, "C8": {"Vzz_1e21_V_per_m2": 1.0, "asymmetry": 0.41}, "P": {"Vzz_1e21_V_per_m2": -10.1, "asymmetry": 0.16}, "H1": {"Vzz_1e21_V_per_m2": 2.72, "asymmetry": 0.02, "isotope": "2H", "quadrupole_coupling_size_MHz": 0.188, "highest_NQR_line_MHz": 0.142}, "H2": {"Vzz_1e21_V_per_m2": 2.82, "asymmetry": 0.04, "isotope": "2H", "quadrupole_coupling_size_MHz": 0.195, "highest_NQR_line_MHz": 0.148}, "H3": {"Vzz_1e21_V_per_m2": 2.72, "asymmetry": 0.01, "isotope": "2H", "quadrupole_coupling_size_MHz": 0.188, "highest_NQR_line_MHz": 0.141}, "H4": {"Vzz_1e21_V_per_m2": 2.75, "asymmetry": 0.02, "isotope": "2H", "quadrupole_coupling_size_MHz": 0.19, "highest_NQR_line_MHz": 0.143}, "H5": {"Vzz_1e21_V_per_m2": 2.86, "asymmetry": 0.03, "isotope": "2H", "quadrupole_coupling_size_MHz": 0.198, "highest_NQR_line_MHz": 0.15}, "H6": {"Vzz_1e21_V_per_m2": 2.7, "asymmetry": 0.02, "isotope": "2H", "quadrupole_coupling_size_MHz": 0.186, "highest_NQR_line_MHz": 0.141}, "H7": {"Vzz_1e21_V_per_m2": 2.76, "asymmetry": 0.01, "isotope": "2H", "quadrupole_coupling_size_MHz": 0.19, "highest_NQR_line_MHz": 0.143}, "H8": {"Vzz_1e21_V_per_m2": 2.7, "asymmetry": 0.03, "isotope": "2H", "quadrupole_coupling_size_MHz": 0.187, "highest_NQR_line_MHz": 0.141}, "H9": {"Vzz_1e21_V_per_m2": 2.66, "asymmetry": 0.03, "isotope": "2H", "quadrupole_coupling_size_MHz": 0.184, "highest_NQR_line_MHz": 0.139}, "H10": {"Vzz_1e21_V_per_m2": 2.75, "asymmetry": 0.04, "isotope": "2H", "quadrupole_coupling_size_MHz": 0.19, "highest_NQR_line_MHz": 0.144}, "Cl1": {"Vzz_1e21_V_per_m2": 7.46, "asymmetry": 0.7, "Vzz_axis": "at 12° to its shortest bond (to Ti)", "isotope": "35Cl", "quadrupole_coupling_size_MHz": 14.7, "highest_NQR_line_MHz": 7.95}, "Cl2": {"Vzz_1e21_V_per_m2": 7.03, "asymmetry": 0.54, "Vzz_axis": "towards a neighbouring Ti", "isotope": "35Cl", "quadrupole_coupling_size_MHz": 13.9, "highest_NQR_line_MHz": 7.28}, "Cl3": {"Vzz_1e21_V_per_m2": 7.17, "asymmetry": 0.61, "Vzz_axis": "towards a neighbouring Ti", "isotope": "35Cl", "quadrupole_coupling_size_MHz": 14.2, "highest_NQR_line_MHz": 7.51}}}, "structure": {"cell": {"a": 6.643, "b": 6.902, "c": 12.78, "alpha": 102.96, "beta": 93.1, "gamma": 108.57}, "sites": [["Ti", "2i", 0.2301, 0.0661, 0.2031], ["C", "2i", 0.0095, 0.7307, 0.2371], ["C", "2i", 0.03, 0.2737, 0.874], ["C", "2i", 0.0777, 0.3363, 0.5836], ["C", "2i", 0.1561, 0.2904, 0.6869], ["C", "2i", 0.1514, 0.8091, 0.4606], ["C", "2i", 0.1512, 0.7417, 0.0731], ["C", "2i", 0.2236, 0.7521, 0.2681], ["C", "2i", 0.3041, 0.761, 0.3816], ["P", "2i", 0.3777, 0.7589, 0.1587], ["H", "2i", 0.0825, 0.5005, 0.6018], ["H", "2i", 0.184, 0.2837, 0.9121], ["H", "2i", 0.1614, 0.9741, 0.4719], ["H", "2i", 0.1863, 0.3206, 0.5236], ["H", "2i", 0.1541, 0.7497, -0.0105], ["H", "2i", 0.1962, 0.1453, 0.6672], ["H", "2i", 0.2006, 0.7906, 0.5396], ["H", "2i", 0.3035, 0.4167, 0.7293], ["H", "2i", 0.3167, 0.6063, 0.3817], ["H", "2i", 0.4663, 0.8757, 0.4066], ["Cl", "2i", 0.0527, 0.8223, 0.7854], ["Cl", "2i", 0.4059, 0.2304, 0.0861], ["Cl", "2i", 0.4362, 0.2493, 0.3607]], "relaxed_in": "r²SCAN+rVV10", "starting_structure": "a measured one from the Crystallography Open Database"}, "ground_state": {"method": "r²SCAN+rVV10", "program": "dft", "energy_above_hull_meV_per_atom": 96, "magnetic_order": "none"}, "notes_on_the_results": {"notes": ["By Löwdin's projections, Cl1's p orbital along the axis of Vzz holds 1.70 electrons, and the two across it 1.86 each on average; Cl2's p orbital along the axis of Vzz holds 1.70 electrons, and the two across it 1.85 each on average; Cl3's p orbital along the axis of Vzz holds 1.70 electrons, and the two across it 1.85 each on average. These counts move charge from anions to cations, so they compare only between sites with like neighbours, and to about 0.03 electron. In our tests an imbalance of under 0.2 electron followed the gradient poorly.", "Where the asymmetry is near 1, Vzz's sign and axis say little."]}, "run_times": {"this_property": ["r²SCAN+rVV10 single point with electric field gradients (46 atoms, 90 k-points): 19 s on 16 vCPUs (AMD EPYC).", "r²SCAN+rVV10 single point (46 atoms, 90 k-points): 42 s on 16 vCPUs (AMD EPYC).", "Together these used 16 vCPU-minutes."]}}